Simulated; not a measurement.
{"formula": "C3H7NO7Zn", "space_group": "P2_12_12_1", "property": "spin–orbit splittings at the band edges", "method": {"name": "r²SCAN with spin–orbit coupling", "program": "dft", "known_error": "In our tests on 11 semiconductors with no atom heavier than tellurium, r²SCAN's split-off energies were typically 5% under the measured ones (in Carrier and Wei, arXiv:cond-mat/0403409), while its gaps are usually too narrow, and its spin splittings have had only one test against measurement (Sakano et al., arXiv:1205.3005)."}, "notes": ["The bands, and so the gap, were made self-consistent with spin–orbit coupling, with no atom moved.", "Coordinates of k are in the reciprocal axes of the conventional cell.", "The remaining notes are on the crystal's structure and ground state.", "The gap in r²SCAN+rVV10 is typically 20 to 30% too narrow, by our tests."], "values": {"r²SCAN_gap_without_the_coupling_eV": 4.81, "r²SCAN_gap_with_the_coupling_eV": 4.81, "valence_top_at": "near k = (0.29, 0, 0)", "conduction_bottom_at": "zone-boundary point k = (0, 0.5, 0)", "valence_spin_splitting_meV": 2, "conduction_spin_splitting_meV": 0}, "structure": {"cell": {"a": 7.634, "b": 7.695, "c": 12.705}, "sites": [["N", "4a", -0.0015, 0.1284, 0.2678], ["H", "4a", 0.0393, 0.6524, 0.7145], ["H", "4a", 0.0568, 0.0951, 0.3388], ["H", "4a", 0.0926, 0.7262, 0.2192], ["H", "4a", 0.0938, 0.1697, 0.2141], ["H", "4a", 0.0905, 0.8094, 0.0399], ["H", "4a", 0.2056, 0.5243, 0.2931], ["H", "4a", 0.2261, 0.6997, 0.4704], ["Zn", "4a", 0.0623, 0.9928, 0.5858], ["C", "4a", 0.0833, 0.2197, 0.7663], ["C", "4a", 0.1877, 0.2825, 0.039], ["C", "4a", 0.178, 0.7869, 0.9721], ["O", "4a", 0.0428, 0.3577, 0.0417], ["O", "4a", 0.0853, 0.4821, 0.2762], ["O", "4a", 0.1083, 0.3666, 0.8082], ["O", "4a", 0.1383, 0.6726, 0.9065], ["O", "4a", 0.1871, 0.1192, 0.4647], ["O", "4a", 0.19, 0.1481, 0.7048], ["O", "4a", 0.2427, 0.1848, 0.1121]], "relaxed_in": "r²SCAN+rVV10", "starting_structure": "a measured one from the Crystallography Open Database"}, "ground_state": {"method": "r²SCAN+rVV10", "program": "dft", "energy_above_hull_meV_per_atom": 222, "magnetic_order": "none"}, "notes_on_the_results": {"notes": ["Without the coupling, neither edge is a threefold level that lies clear of the other bands, so no split-off energy is given.", "Spins at the valence edge: the band's two branches lie 1.7 meV apart. The edge lies 0.171 Å⁻¹ from the zone-boundary point k = (0.5, 0, 0), where time reversal makes them meet, and 59 meV higher than the band there. That is more than the splitting, so the edge has been moved by something else, and no linear coefficient describes it.", "Spins at the conduction edge: the band's two branches lie within 1 meV of each other. At the zone-boundary point k = (0, 0.5, 0) the level is fourfold, or nearly, so no one linear coefficient describes it."]}, "run_times": {"this_property": ["r²SCAN single point, 2 runs (76 atoms): 16 s (18 k-points) and 25 s (75 k-points) on 16 vCPUs (AMD EPYC).", "r²SCAN single point with band energies, 2 runs (76 atoms, 18 k-points): 27 s (bands at 25 k-points) and 40 s (bands at 38 k-points) on 16 vCPUs (AMD EPYC).", "r²SCAN+SOC single point with band energies (76 atoms, 18 k-points, with a search for the band edges over many further k-points): 4.8 min on 16 vCPUs (AMD EPYC).", "Together these used 1.8 vCPU-hours."]}}